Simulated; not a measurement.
{"formula": "WN2", "space_group": "P6_422", "property": "band gap", "method": {"name": "HSE06, without phonons or spin–orbit coupling, but for the values that name the coupling", "program": "dft", "known_error": "In our tests on 150 semiconductors to which it gave 1 to 4 eV, HSE06 missed the measured gap by 0.3 eV on average, and was up to about 1 eV too narrow in ionic ones."}, "notes": ["HSE06's band edges were sought on its k-mesh, at points where the ground state's bands lie at or near their edges, and where its own levels pointed to a narrower gap. So a place that symmetry doesn't fix is usually taken from those bands, and is only rough.", "The change that spin–orbit coupling makes to the gap is from HSE06 made self-consistent with it.", "Coordinates of k are in the reciprocal axes of the conventional cell."], "caution": "The crystal's structure or ground state is in some doubt; see the notes after the results.", "values": {"band_gap_eV": 1.61, "gap_type": "indirect", "valence_top_at": "near k = (0, 0, 0.47)", "conduction_bottom_at": "Γ", "least_direct_gap_eV": 1.8, "least_direct_gap_at": "A", "band_gap_with_spin_orbit_eV": 1.6, "least_direct_gap_with_spin_orbit_eV": 1.71}, "structure": {"cell": {"a": 5.807, "c": 6.391}, "sites": [["W", "3c", 0.5, 0, 0], ["N", "6j", 0.2112, 0.4224, 0.5]], "relaxed_in": "r²SCAN", "starting_structure": "a calculated one from the Materials Project"}, "ground_state": {"method": "r²SCAN", "program": "dft", "energy_above_hull_meV_per_atom": 173, "band_gap_eV": 1.13, "band_gap_with_spin_orbit_eV": 1.13, "magnetic_order": "none"}, "notes_on_the_results": {"notes": ["The remaining notes are on the crystal's structure and ground state.", "Another structure of this formula, one from the Materials Project in space group P6_3/mmc, lies 66 meV per atom below the crystal."]}, "run_times": {"this_property": ["HSE06 single point with band energies, 2 runs (9 atoms): 6 s (3×3×3 k-mesh, bands at 2 k-points) and 19 s (5×5×5 k-mesh, bands at 8 k-points) on 16 vCPUs (AMD EPYC).", "HSE06+SOC single point with band energies (9 atoms, 3×3×3 k-mesh, bands at 2 k-points): 38 s on 16 vCPUs (AMD EPYC).", "Together these used 17 vCPU-minutes."]}}